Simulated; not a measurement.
{"formula": "Sc3NiIr2", "space_group": "P4/mmm", "property": "orbital make-up of the electronic states", "method": {"name": "r²SCAN, with Löwdin's projections of the states", "program": "our DFT code", "known_error": "In our tests on 61 crystals, our DFT code and VASP agreed within 0.05 eV on a centre and 1 point on a share nine times in ten, but another choice of orbitals often changes a share by 10 to 60% of itself, and typically moves a centre by 0.1 eV, or by 0.3 for an early metal's d and 0.7 for a metal's p."}, "notes": ["Our DFT code projects the states on free atoms' orbitals, made orthogonal by Löwdin's method, and our own script averages over energy, so counts and shares are approximate.", "A shell's centre is the mean energy of the middle 80% of its filled states, over all its element's atoms, and its marks are the means around their 10% and 90% points. Its count includes its share of the bonds, so a formally empty shell has one too.", "Energies are from the Fermi level, and states are counted down to −12 eV, or −17 for Sc 3d. A shell may have gaps between its marks, so its centre is a mean and needn't be a level. Weight in a distant band can pull a mark far out, and the centre too.", "Densities of states are of both spins, and are converged to about 5%, except beside narrow peaks and in dips. Those at the Fermi level are averaged over about 0.1 eV, so beside a steep edge they take in its tail.", "The rest of the states lies in shells that aren't named, such as most elements' outer s, or in no orbital, as between the atoms. Most metals' empty p shells aren't projected on, so their neighbours' counts and shares take in part of that weight.", "The d shell of Sc is wide enough to take in part of the neighbours' states, so its weight in the filled states and at the Fermi level can be too high.", "These states are calculated without spin–orbit coupling, which would split Ir 5d."], "caution": "The crystal's structure or ground state is in some doubt; see the notes after the results.", "structure": {"cell": {"a": 3.162, "c": 9.773}, "sites": [["Sc", "1a", 0, 0, 0], ["Sc", "2g", 0, 0, 0.3372], ["Ni", "1d", 0.5, 0.5, 0.5], ["Ir", "2h", 0.5, 0.5, 0.1705]], "relaxed_in": "r²SCAN", "starting_structure": "a calculated one from the Alexandria database"}, "values": {"filled_shells": {"Sc 3d": {"electrons_per_atom": 1.9, "centre_eV": -2.74, "lower_mark_eV": -4.6, "upper_mark_eV": -0.8}, "Ni 3d": {"electrons_per_atom": 8.9, "centre_eV": -2.05, "lower_mark_eV": -2.9, "upper_mark_eV": -1.3}, "Ir 5d": {"electrons_per_atom": 8.1, "centre_eV": -3.11, "lower_mark_eV": -4.5, "upper_mark_eV": -1.8}}, "states_at_the_fermi_level_per_eV_per_atom": 0.45, "mean_states_per_eV_per_atom_in_ranges_from_the_fermi_level": {"−1.5 to 0 eV": 0.45, "−0.3 to 0 eV": 0.42, "0 to 0.3 eV": 0.45, "0 to 1.5 eV": 0.69}, "shares_at_the_fermi_level_percent": {"Sc 3d": 32, "Ni 3d": 20, "Ir 5d": 19, "the rest": 29}, "states_at_the_fermi_level_per_eV_per_atom_of_its_element": {"Sc 3d": 0.29, "Ni 3d": 0.54, "Ir 5d": 0.25}}, "ground_state": {"method": "r²SCAN", "program": "our DFT code", "energy_above_hull_meV_per_atom": 20, "magnetic_order": "none"}, "notes_on_the_results": {"notes": ["Within 1.5 eV of the Fermi level the density of states, per eV and atom and averaged over about 0.1 eV, is highest (1.16) at the upper end of that range. Within 1.5 eV of the Fermi level it is lowest (0.28) at −0.45 eV.", "The remaining notes are on the crystal's structure and ground state.", "Another structure of this formula, one built by analogy with a form of Sc₃NiPt₂, in space group P-3m1, lies 18 meV per atom below the crystal."]}, "run_times": {"this_property": ["Our DFT code, r²SCAN single point with density of states (6 atoms, 484 k-points, 3,087-point k-mesh for the density of states): 60 s on 4 vCPUs (Intel Xeon)."]}}